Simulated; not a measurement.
{"material": "amorphous Si₂₁Se₇₉", "nominal_atomic_percent": {"Se": 79.0, "Si": 21.0}, "how_its_cells_were_made": "A learned potential (a NEP) cooled 6 melts of about 100 atoms (starting temperature 1200 K) at 0.7 K/ps, under 0.3 GPa, and another, PET-MAD, annealed them. VASP, in r²SCAN+rVV10 without spin, then relaxed each glass's atoms and volume at 0 K. The melts were cooled under a load, which was chosen to bring six trial glasses near their measured densities. So fast a quench leaves more disorder than a real glass has, and the composition may really crystallise or unmix.", "cell": "Number 6 of 6. One cell's values scatter about the glass's.", "atoms_in_the_cell": {"Se": 79, "Si": 21}, "structure": {"method": "A learned potential's quench, last relaxed in r²SCAN+rVV10 by our DFT code.", "cubic_cell_side_angstrom": 14.435, "positions_angstrom": {"Se": [[10.85, 8.07, 6.44], [12.48, 4.94, 8.32], [6.13, 13.4, 1.47], [0.43, 6.55, 10.88], [8.42, 10.08, 3.12], [6.58, 8.98, 13.78], [0.27, 14.11, 2.5], [7.01, 2.48, 6.23], [12.99, 12.83, 13.95], [0.7, 12.63, 10.73], [8.72, 1.3, 14.33], [12.26, 1.03, 7.16], [13.24, 3.15, 2.34], [7.3, 3.63, 2.59], [2.39, 9.54, 9.73], [9.78, 13.66, 2.8], [7.23, 7.65, 5.73], [11.88, 13.07, 10.13], [8.16, 7.88, 0.79], [10.16, 8.79, 14.33], [5.24, 1.77, 11.74], [4.18, 0.16, 6.26], [2.84, 2.43, 8.7], [10.69, 11.44, 7.31], [7.76, 8.56, 7.84], [6.22, 12.6, 12.23], [8.21, 5.65, 3.25], [5.79, 13.36, 5.13], [5.78, 8.41, 9.13], [9.31, 2.64, 1.71], [0.83, 2.9, 9.98], [3.45, 11.78, 9.78], [4.31, 10.4, 1.95], [12.5, 0.3, 4.94], [4.25, 4.35, 4.13], [5.51, 2.59, 13.93], [0.05, 8.62, 6.08], [5.61, 1.35, 7.75], [8.72, 12.18, 4.29], [5.13, 5.22, 7.23], [12.14, 7.2, 3.32], [4.24, 5.43, 10.63], [7.96, 5.38, 13.11], [7.61, 3.95, 11.23], [3.2, 8.47, 13.27], [6.51, 9.35, 4.29], [2.61, 1.97, 1.55], [1.01, 0.78, 13.28], [9.65, 4.65, 4.96], [3.46, 3.56, 0.02], [9.06, 12.22, 13.87], [0.82, 9.01, 1.74], [8.05, 5.45, 9.48], [8.27, 13.83, 9.08], [10.52, 3.34, 11.46], [1.68, 5.75, 7.7], [2.05, 11.42, 4.53], [13.28, 6.34, 14.29], [11.11, 6.88, 11.41], [10.46, 10.87, 0.84], [12.21, 1.79, 0.71], [6.05, 0.44, 3.29], [8.79, 10.68, 10.52], [13.08, 9.6, 9.51], [14.21, 9.57, 12.77], [0.02, 12.33, 7.29], [2.29, 12.01, 14.18], [5.07, 6.58, 1.5], [1.44, 5.44, 2.38], [12.92, 3.6, 11.81], [5.47, 11.76, 8.58], [11.19, 5.28, 0.34], [8.91, 1.19, 5.87], [4.39, 14.03, 11.73], [12.57, 10.91, 4.27], [13.11, 5.07, 6.02], [3.22, 7.95, 4.57], [10.44, 2.48, 7.22], [1.21, 2.48, 4.95]], "Si": [[8.34, 13.73, 1.01], [3.46, 6.23, 3.1], [2.33, 3.5, 3.21], [10.19, 5.23, 12.7], [13.87, 0.27, 0.45], [0.18, 4.96, 9.21], [9.91, 12.27, 9.29], [0.48, 10.32, 10.69], [2.52, 9.62, 3.15], [1.6, 9.84, 14.14], [0.06, 10.81, 5.54], [12.62, 11.61, 8.51], [5.87, 6.14, 9.19], [12.49, 8.75, 4.99], [14.01, 1.49, 3.71], [7.09, 12.18, 10.16], [3.44, 4.62, 8.61], [4.69, 8.61, 0.55], [11.3, 6.2, 5.21], [13.06, 5.89, 12.06], [0.61, 13.0, 12.98]]}}, "density": {"method": "The volume that VASP's r²SCAN+rVV10 gave after the learned potential's quench.", "known_error": "It was about 4% under the measured density in 32 chalcogenide glasses and films.", "g_per_cm3": 3.77}, "thermal_conductivity": {"method": "Calculated by the harmonic theory of Allen and Feldman, in r²SCAN+rVV10 without spin, by our plane-wave PAW DFT code. That relaxed the cell's atoms again at its volume, to 0.003 eV/Å, and found its force constants by perturbation theory, at 300 eV and Γ. They were interpolated to 4×4×4 wavevectors, with the long-ranged forces of the Born charges. A mode's diffusivity sums its couplings to the others by the heat flux, and we gave that sum's delta function a Gaussian's standard deviation of 0.43 meV, which is four spacings of the lower half of the modes. The modes have Bose–Einstein statistics, and the structure is frozen at every temperature. Anharmonicity, the long free paths of sound waves, any electrons' heat and a film's interfaces are left out.", "known_error": "It usually reads low, and it failed its check on changes. For about 35 chalcogenide glasses and films at room temperature, it gave a median of about 0.75 of the measured value, and 0.6 to 1.15 for eight in ten. Most bulk selenides read about 0.7, as did Ge₂Sb₂Te₅, the best-measured film, while one laboratory's films and two Te-rich glasses mostly read high. It followed the changes among bulk Ge–Ga–Se glasses, but among like tellurides it did worse than assuming none. Other temperatures are unchecked, and many such glasses soften or crystallise below 600 K.", "at_300_k_w_per_m_k": 0.147, "along_x_y_and_z_at_300_k_w_per_m_k": [0.174, 0.135, 0.131], "by_temperature_w_per_m_k": {"100 K": 0.128, "150 K": 0.137, "200 K": 0.142, "250 K": 0.145, "300 K": 0.147, "400 K": 0.149, "500 K": 0.15, "600 K": 0.15}}, "dielectric_response": {"method": "Perturbation theory in r²SCAN+rVV10 by our DFT code, on one shifted k-point, with the ions' part from the harmonic modes at Γ. One soft mode can dominate that part in a cell.", "known_error": "These weren't checked against measurements, and defect levels in a quenched cell's gap can inflate them. In 99 chalcogenide cells the electronic constant was a median 6% above that of a method in VASP, and the static one 9%.", "electronic_dielectric_constant": 5.8, "static_dielectric_constant": 7.28, "mean_born_charges_e": {"Se": -0.6, "Si": 2.27}}, "run_times": ["r²SCAN+rVV10 relaxation, perturbation theory with a field and Allen–Feldman sums in our DFT code (100 atoms): 910 s on 16 vCPUs (AMD EPYC)."]}